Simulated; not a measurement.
{"formula": "K2NiP2O6", "space_group": "R-3m", "property": "effective masses", "method": {"name": "r²SCAN+U without spin–orbit coupling or phonons, as the bare bands' conductivity masses, averaged over each edge's carriers at 300 K", "program": "The DFT code and BoltzTraP2 26.3.1"}, "notes": ["A carrier's mass is the harmonic mean over directions.", "The distance to the next band is the least at one k-point, among the states within 0.1 eV of the edge.", "The moments are held in their order, which a real crystal may have lost at 300 K. Another order, even of nearly the same energy, can halve or double a heavy mass.", "These masses can depend strongly on the U, and with the same U two codes differed by a quarter in one of our tests. Real carriers in such a crystal may hop as small polarons, which are left out.", "The remaining notes are on the crystal's structure and ground state.", "In our tests on oxides of divalent Mn or Ni, the gap in r²SCAN with a U was mostly too narrow, by up to 1.8 eV.", "r²SCAN+U can choose the wrong magnetic order, or give one to a crystal that really has none."], "caution": "Some of these results are doubtful; see the notes after them.", "structure": {"cell": {"a": 5.504, "c": 16.221}, "sites": [["K", "6c", 0, 0, 0.2249], ["Ni", "3a", 0, 0, 0], ["P", "6c", 0, 0, 0.4329], ["O", "18h", 0.155, 0.845, 0.5916]], "relaxed_in": "r²SCAN+U (U = 2.4 eV on Ni)", "starting_structure": "a calculated one from the Alexandria database"}, "values": {"electron_mass_mₑ": 34, "electron_masses_by_direction_mₑ": {"in the ab plane": 46, "along c": 22}, "electron_density_of_states_mass_mₑ": 26, "effective_density_of_conduction_states_at_300_K_per_cm3": 3.3e+21, "distance_to_the_next_conduction_band_of_its_spin_eV": 0.0, "hole_mass_mₑ": 2.4, "hole_masses_by_direction_mₑ": {"in the ab plane": 9.3, "along c": 0.96}, "hole_density_of_states_mass_mₑ": 9.5, "effective_density_of_valence_states_at_300_K_per_cm3": 7.3e+20, "distance_to_the_next_valence_band_of_its_spin_eV": 0.29}, "ground_state": {"method": "r²SCAN+U", "program": "dft", "energy_above_hull_meV_per_atom": 86, "magnetic_order": "antiferromagnetic"}, "notes_on_the_results": {"notes": ["The magnetic cell is twice as large as the crystal's primitive cell. That folds the bands, so the next band can be the same one, brought from another wavevector.", "The remaining notes are on the crystal's structure and ground state.", "The lowest calculated mixture of competing phases rests on the fitted energy of Ni, with which that metal's compounds are usually off by 0.1 eV for each of its atoms, and seldom by over 0.3. Alloys and other metal-rich compounds of Ni are left out in r²SCAN+U, and one of them might lower the mixture."], "on_the_method": {"known_error": "We have no test on magnets or on bands as narrow as its electrons', whose masses depend strongly on the functional and the U, and whose real carriers often hop as small polarons."}}, "run_times": {"this_property": ["r²SCAN+U single point with band energies, 6 runs (22 atoms, 200 k-points, spin-polarised): from 14 s (bands at 2 k-points) to 1.7 min (bands at 320 k-points) on 16 vCPUs (Intel Xeon), summing to 5.7 min.", "BoltzTraP2, band interpolation and Boltzmann transport (22 atoms, 8 bands, 341 irreducible k-points): 9 s on 4 vCPUs (AMD EPYC).", "Together these used 92 vCPU-minutes."]}}